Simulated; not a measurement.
{"formula": "CaAlF5", "space_group": "P2_12_12_1", "property": "effective masses", "method": {"name": "r²SCAN without spin–orbit coupling or phonons, as the bare bands' conductivity masses, averaged over each edge's carriers at 300 K", "program": "The DFT code and BoltzTraP2 26.3.1", "known_error": "We have no test on bands as narrow as its holes', whose masses depend strongly on the functional, and whose real carriers often hop as small polarons, while in our tests the electrons' masses of 12 semiconductors were 8% off HSE06's."}, "notes": ["A carrier's mass is the harmonic mean over directions.", "The distance to the next band is the least at one k-point, among the states within 0.1 eV of the edge.", "Values are capped at 50 mₑ. A heavier mass is only rough, and the interpolation's noise can make it far too light.", "The remaining notes are on the crystal's structure and ground state.", "The gap of a halide in r²SCAN is typically 25 to 35% too narrow, by our tests."], "structure": {"cell": {"a": 4.683, "b": 5.292, "c": 13.281}, "sites": [["Ca", "4a", 0.2477, 0.1441, 0.1627], ["Al", "4a", 0.1827, 0.8331, 0.9073], ["F", "4a", 0.0009, 0.1097, 0.9394], ["F", "4a", 0.0432, 0.2734, 0.7017], ["F", "4a", 0.0727, -0.0046, 0.3277], ["F", "4a", 0.0956, 0.1417, 0.5209], ["F", "4a", 0.1535, 0.4559, 0.376]], "relaxed_in": "r²SCAN", "starting_structure": "a guess, made by putting other elements into another crystal's structure, and relaxing or resizing it with learned potentials"}, "values": {"electron_mass_mₑ": 0.55, "electron_masses_by_direction_mₑ": {"along c": 0.54, "along b": 0.55, "along a": 0.57}, "electron_density_of_states_mass_mₑ": 0.55, "effective_density_of_conduction_states_at_300_K_per_cm3": 1e+19, "conduction_bottom_at": "Γ", "distance_to_the_next_conduction_band_eV": 0.71, "hole_mass_mₑ": 10, "hole_masses_by_direction_mₑ": {"along a": 3.8, "along c": "over 50", "along b": "over 50"}, "hole_density_of_states_mass_mₑ": 20, "effective_density_of_valence_states_at_300_K_per_cm3": 2.2e+21, "valence_top_at": "Γ", "distance_to_the_next_valence_band_eV": 0.0}, "ground_state": {"method": "r²SCAN", "program": "dft", "energy_above_hull_meV_per_atom": 28, "magnetic_order": "none"}, "notes_on_the_results": {"notes": ["Holes, whose edge lies at Γ: 3.75 mₑ along a, 61 along c and 290 along b, with a harmonic mean of 10.5. Their density-of-states mass, with all bands and valleys, is 19.8 mₑ. At the edge's own wavevector, the next band lies 0.02 eV lower. Among the states within 0.1 eV of the edge, that vertical distance falls to zero.", "The remaining notes are on the crystal's structure and ground state.", "Another structure of this formula, a measured one (COD 1000300) in space group C2/c, lies 23 meV per atom below the crystal."]}, "run_times": {"this_property": ["r²SCAN single point with band energies, 6 runs (28 atoms, 32 k-points): from 13 s (bands at 26 k-points) to 1.7 min (bands at 320 k-points) on 16 vCPUs (Intel Xeon), summing to 4.7 min.", "r²SCAN single point with band energies (28 atoms, 32 k-points, bands at 1 k-point): 8 s on 4 vCPUs (AMD EPYC).", "BoltzTraP2, band interpolation and Boltzmann transport (28 atoms, 12 bands, 357 irreducible k-points): 12 s on 4 vCPUs (AMD EPYC).", "Together these used 77 vCPU-minutes."]}}